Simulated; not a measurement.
{"material": "amorphous SiO₂/largely crystalline HfO₂ with an oxide layer of 75% Be and 25% Ta", "family": "dipole layers between amorphous silica and largely crystalline hafnia", "design": {"dopant": "Be", "codopant": "Ta", "share": 25}, "added_cations_1e14_per_cm2": {"Be": 5.44, "Ta": 1.81}, "method": "Learned potentials made this structure. NEP89 quenched the two films, and PET-MAD relaxed them, and then, with every mass set to 25 u, melted the middle of the stack at 5000 K, held it at 3200 K for 4.5 ps, cooled it to 1400 K in 9 ps and then to 100 K, and relaxed it. r²SCAN at 500 eV (PAW, Γ point, dipole correction) then relaxed it for up to 12 steps, towards 0.12 eV/Å. Atoms tagged 0 stayed where the potentials put them, and those tagged 2 moved as one body. The undoped stacks' and crystalline oxides' values were calculated beforehand in the DFT code, with the same PAW files. A threshold shift is the vacuum step of a blank, which is the same stack with a layer of HfO₂, less this stack's.", "check_against_measurements": "This method missed its check: for six elements, differences between mean shifts were 0.32 V off, where 0.25 was allowed and predicting no change gives 0.44. That supports a large change's direction, and not its size. The other quantities are unchecked. No measured shift was compared for Be.", "limits": "There is no silicon channel, gate metal or fixed charge, and the layer was put at the interface by hand. The potentials have no explicit long-range electrostatics. PET-MAD's energies favour large dipoles more than r²SCAN's do, so it probably exaggerates differences between layers. The slab's free faces can set its gap. The melt's height is fixed by an assumed volume for each oxide, which the added thickness mostly repeats.", "note": "This is one small glass. Its step scatters from glass to glass by 0.6 to 1.2 V, depending on the layer, so only the mean of many is a prediction. A state's shares are as the DFT code divides it among the atoms, and another division would give other shares.", "zero_of_the_shifts": "The blank only adds HfO₂ to HfO₂, which should shift nothing, yet its vacuum step lies 0.26 ± 0.05 V from that of the stack with no layer, for an unknown cause. So the zero of these shifts is unsure by about that much, and those from the blank were mostly more negative than the measured ones.", "threshold_shift_of_all_cells_V": {"mean": 0.172, "standard_error": 0.075, "cells": 128, "mean_from_the_stack_with_no_layer": 0.437}, "r2SCAN": {"vacuum_step_hafnia_less_silica_eV": -2.807, "slab_gap_eV": 2.904, "highest_filled_state_shares": {"Si": 0.04, "O": 0.94, "Hf": 0.0, "Be": 0.02, "Ta": 0.0}, "lowest_empty_state_shares": {"Si": 0.01, "O": 0.36, "Hf": 0.15, "Be": 0.0, "Ta": 0.48}, "threshold_shift_V": 0.724, "largest_force_left_eV_per_angstrom": 0.117, "dopants": {"Be": {"effective_coordination_number": 2.99, "oxygen_bond_angstrom": 1.563, "share_of_its_oxygens_on_Si": 0.72, "share_of_its_oxygens_on_Hf": 0.5}, "Ta": {"effective_coordination_number": 4.8, "oxygen_bond_angstrom": 1.945, "share_of_its_oxygens_on_Si": 0.36, "share_of_its_oxygens_on_Hf": 0.82}}, "Si_O_Si_bridges": 36, "oxygens_on_one_Si": 24, "O_O_bonds": 0}, "structure_from_the_learned_potentials": {"cell_angstrom": [10.5, 10.5, 28.0], "elements": "Si Si Si O O Si O Si O O O O O Si O Si O Si O O O Si O O Si O O O O O Si Si Si O Si Si O Si O O O O Si O Si O O O O O Si Si O O O Si Si O O O Si O O Si O O O O O O O O Hf O O O Hf O O O O O O O O O O O Hf Hf O O O O Hf O Hf Hf Hf Hf Hf O O O O Hf O Hf O Hf Hf O O O O Hf O O Hf O Hf Hf Hf O O Hf Hf O Hf Hf O O O O Hf O O O O O O O O O O Be O O O O Ta O Be O Be O O O Be Be Ta O Be", "tags": "1000001001111010101000100000111111001100000110100011111111101111011010001222122122122221111112211121212112121222112111222112211122122121112212211111111111111111111", "positions_angstrom": [[3.081, 9.377, 12.441], [4.351, 6.326, 8.795], [2.448, 8.462, 7.946], [2.838, 4.144, 6.106], [7.627, 9.33, 5.248], [5.653, 1.527, 7.696], [5.146, 0.72, 9.001], [7.677, 0.293, 5.943], [6.146, 0.677, 6.376], [9.6, 7.701, 16.661], [6.977, 4.496, 13.907], [1.519, 6.03, 9.898], [6.45, 7.895, 15.104], [7.079, 5.138, 6.049], [8.977, 1.026, 12.132], [1.261, 4.443, 6.356], [10.071, 7.583, 11.004], [0.442, 7.311, 6.297], [3.885, 9.903, 11.106], [1.574, 8.473, 6.563], [0.241, 3.421, 5.555], [9.214, 2.897, 5.871], [8.782, 5.714, 12.309], [8.537, 1.519, 5.212], [8.112, 7.9, 5.879], [5.745, 7.101, 8.637], [7.882, 7.853, 7.5], [10.353, 6.924, 7.748], [9.673, 5.241, 9.762], [0.626, 2.231, 11.106], [0.775, 8.617, 10.683], [10.086, 1.078, 10.896], [8.206, 4.274, 12.86], [1.906, 8.43, 11.843], [7.291, 6.694, 8.489], [4.309, 4.074, 6.785], [2.003, 8.065, 18.196], [8.124, 4.65, 17.199], [3.362, 9.729, 8.294], [4.557, 2.524, 7.097], [8.149, 4.062, 5.487], [8.451, 0.153, 7.361], [8.473, 1.536, 8.229], [0.168, 10.098, 10.772], [3.723, 0.185, 9.591], [7.405, 5.312, 7.64], [1.408, 8.486, 9.212], [3.285, 7.091, 7.861], [7.002, 2.208, 8.299], [9.685, 7.836, 5.444], [6.155, 0.864, 13.185], [9.08, 6.316, 10.839], [7.771, 6.796, 10.022], [2.524, 5.952, 12.442], [0.884, 9.175, 15.247], [9.954, 9.078, 15.931], [2.703, 5.564, 10.868], [8.926, 1.332, 9.756], [8.799, 9.674, 14.894], [4.376, 4.826, 8.219], [3.134, 5.164, 13.703], [4.865, 1.521, 14.003], [4.282, 4.108, 13.166], [0.378, 5.683, 8.794], [0.984, 4.418, 7.976], [2.99, 3.992, 10.714], [2.635, 1.317, 9.671], [9.368, 2.627, 7.469], [1.922, 4.128, 14.174], [7.318, 6.586, 5.314], [1.026, 5.926, 5.718], [5.529, 4.662, 5.859], [3.811, 1.212, 17.148], [3.712, 6.38, 20.965], [6.199, 1.134, 22.724], [3.712, 9.879, 20.967], [6.258, 2.783, 18.507], [6.241, 6.38, 20.768], [0.994, 6.376, 20.789], [5.362, 4.616, 18.999], [6.198, 4.631, 22.722], [3.4, 1.126, 22.785], [5.05, 1.106, 19.061], [8.639, 8.128, 22.788], [0.954, 4.626, 22.745], [6.199, 8.136, 22.718], [8.968, 2.873, 20.973], [8.012, 5.99, 18.12], [6.108, 9.785, 18.577], [2.819, 2.077, 13.994], [4.761, 6.613, 17.036], [2.531, 5.128, 18.836], [3.934, 3.383, 15.617], [6.241, 9.887, 20.764], [2.251, 6.377, 22.368], [6.287, 1.27, 11.664], [0.963, 6.385, 18.505], [1.43, 3.237, 18.814], [10.086, 1.125, 21.268], [1.05, 9.703, 18.685], [7.492, 9.878, 22.352], [8.827, 1.838, 15.981], [0.995, 9.878, 20.787], [3.661, 6.108, 14.938], [2.758, 0.68, 15.608], [2.25, 2.875, 22.368], [7.391, 8.326, 18.255], [10.083, 4.624, 21.27], [8.27, 3.301, 18.211], [7.492, 6.378, 22.355], [2.25, 9.877, 22.369], [8.968, 9.876, 20.971], [10.059, 7.952, 19.135], [3.24, 3.007, 17.906], [6.243, 2.876, 20.765], [5.904, 3.191, 14.937], [7.862, 3.393, 11.59], [9.26, 4.823, 16.132], [7.491, 2.874, 22.354], [3.399, 8.127, 22.784], [4.83, 4.629, 21.249], [3.445, 4.927, 16.937], [6.083, 6.554, 18.624], [0.996, 2.871, 20.786], [3.714, 2.878, 20.969], [0.285, 3.802, 15.393], [9.286, 1.385, 14.061], [3.901, 8.632, 13.787], [4.829, 8.131, 21.246], [4.831, 1.129, 21.248], [2.45, 0.504, 18.411], [0.955, 8.128, 22.745], [8.638, 4.624, 22.786], [10.48, 4.643, 19.15], [10.084, 8.127, 21.27], [7.606, 0.833, 18.497], [1.466, 5.218, 16.613], [5.019, 8.187, 19.198], [0.955, 1.129, 22.745], [8.641, 1.124, 22.787], [10.468, 1.228, 19.207], [8.969, 6.377, 20.976], [3.398, 4.629, 22.783], [10.052, 10.202, 17.227], [5.743, 1.9, 16.763], [8.805, 7.624, 18.028], [6.608, 4.266, 16.688], [4.01, 6.378, 10.366], [3.11, 2.086, 12.089], [0.38, 2.718, 17.179], [4.705, 8.001, 15.456], [4.872, 9.488, 16.753], [1.888, 10.181, 14.784], [7.233, 1.803, 14.081], [7.347, 9.11, 14.499], [6.484, 9.862, 13.557], [2.308, 0.031, 13.317], [9.41, 3.502, 13.77], [3.831, 3.385, 11.832], [7.641, 1.918, 11.363], [9.228, 1.503, 17.733], [0.697, 1.877, 14.534], [2.142, 2.235, 10.775]]}, "structure_after_r2SCAN": {"cell_angstrom": [10.5, 10.5, 28.0], "elements": "Si Si Si O O Si O Si O O O O O Si O Si O Si O O O Si O O Si O O O O O Si Si Si O Si Si O Si O O O O Si O Si O O O O O Si Si O O O Si Si O O O Si O O Si O O O O O O O O Hf O O O Hf O O O O O O O O O O O Hf Hf O O O O Hf O Hf Hf Hf Hf Hf O O O O Hf O Hf O Hf Hf O O O O Hf O O Hf O Hf Hf Hf O O Hf Hf O Hf Hf O O O O Hf O O O O O O O O O O Be O O O O Ta O Be O Be O O O Be Be Ta O Be", "tags": "1000001001111010101000100000111111001100000110100011111111101111011010001222122122122221111112211121212112121222112111222112211122122121112212211111111111111111111", "positions_angstrom": [[3.03, 9.379, 12.377], [4.351, 6.326, 8.795], [2.448, 8.462, 7.946], [2.838, 4.144, 6.106], [7.627, 9.33, 5.248], [5.653, 1.527, 7.696], [5.139, 0.727, 8.998], [7.677, 0.293, 5.943], [6.146, 0.677, 6.376], [9.504, 7.659, 16.535], [6.946, 4.48, 13.824], [1.498, 6.076, 9.862], [6.363, 7.882, 14.967], [7.079, 5.138, 6.049], [8.947, 1.027, 12.084], [1.261, 4.443, 6.356], [10.041, 7.598, 10.975], [0.442, 7.311, 6.297], [3.855, 9.928, 11.077], [1.574, 8.473, 6.563], [0.241, 3.421, 5.555], [9.214, 2.897, 5.871], [8.797, 5.715, 12.3], [8.537, 1.519, 5.212], [8.112, 7.9, 5.879], [5.745, 7.101, 8.637], [7.882, 7.853, 7.5], [10.353, 6.924, 7.748], [9.676, 5.23, 9.759], [0.605, 2.257, 11.06], [0.748, 8.622, 10.647], [10.081, 1.087, 10.87], [8.187, 4.27, 12.789], [1.88, 8.405, 11.799], [7.291, 6.694, 8.489], [4.309, 4.074, 6.785], [1.892, 8.002, 18.082], [8.054, 4.605, 17.099], [3.362, 9.729, 8.294], [4.557, 2.524, 7.097], [8.149, 4.062, 5.487], [8.451, 0.153, 7.361], [8.473, 1.536, 8.229], [0.166, 10.111, 10.773], [3.705, 0.209, 9.559], [7.405, 5.312, 7.64], [1.382, 8.515, 9.185], [3.285, 7.091, 7.861], [7.002, 2.208, 8.299], [9.685, 7.836, 5.444], [6.095, 0.869, 13.047], [9.077, 6.311, 10.821], [7.756, 6.773, 10.026], [2.441, 5.924, 12.388], [0.76, 9.178, 15.13], [9.828, 9.044, 15.807], [2.664, 5.562, 10.816], [8.891, 1.342, 9.763], [8.672, 9.652, 14.789], [4.376, 4.826, 8.219], [3.078, 5.135, 13.626], [4.802, 1.498, 13.894], [4.264, 4.128, 13.08], [0.361, 5.683, 8.771], [0.984, 4.418, 7.976], [2.939, 3.99, 10.646], [2.608, 1.334, 9.611], [9.368, 2.627, 7.469], [1.878, 4.076, 14.083], [7.318, 6.586, 5.314], [1.026, 5.926, 5.718], [5.529, 4.662, 5.859], [3.724, 1.136, 17.054], [3.61, 6.313, 20.848], [6.098, 1.066, 22.607], [3.61, 9.812, 20.849], [6.176, 2.716, 18.388], [6.14, 6.313, 20.65], [0.893, 6.309, 20.671], [5.246, 4.557, 18.867], [6.097, 4.564, 22.604], [3.298, 1.059, 22.668], [4.945, 1.04, 18.954], [8.537, 8.06, 22.67], [0.852, 4.559, 22.627], [6.097, 8.069, 22.6], [8.867, 2.806, 20.855], [7.935, 5.948, 18.017], [6.013, 9.727, 18.457], [2.759, 2.042, 13.895], [4.703, 6.566, 16.938], [2.427, 5.065, 18.732], [3.873, 3.378, 15.511], [6.139, 9.82, 20.646], [2.149, 6.31, 22.25], [6.257, 1.336, 11.548], [0.864, 6.315, 18.355], [1.324, 3.173, 18.695], [9.985, 1.057, 21.15], [0.936, 9.637, 18.559], [7.39, 9.811, 22.235], [8.688, 1.818, 15.902], [0.894, 9.811, 20.669], [3.573, 6.092, 14.862], [2.668, 0.64, 15.52], [2.149, 2.808, 22.25], [7.304, 8.284, 18.131], [9.982, 4.557, 21.153], [8.184, 3.267, 18.127], [7.39, 6.31, 22.237], [2.149, 9.81, 22.251], [8.866, 9.808, 20.853], [9.949, 7.885, 19.018], [3.113, 2.937, 17.778], [6.142, 2.809, 20.647], [5.84, 3.179, 14.812], [7.867, 3.415, 11.5], [9.208, 4.781, 16.058], [7.39, 2.807, 22.236], [3.297, 8.06, 22.666], [4.728, 4.562, 21.131], [3.389, 4.868, 16.857], [6.008, 6.501, 18.511], [0.894, 2.804, 20.668], [3.613, 2.811, 20.851], [0.223, 3.768, 15.286], [9.206, 1.33, 13.997], [3.831, 8.643, 13.727], [4.727, 8.064, 21.129], [4.73, 1.062, 21.13], [2.345, 0.418, 18.302], [0.853, 8.061, 22.627], [8.536, 4.557, 22.668], [10.38, 4.586, 19.034], [9.983, 8.06, 21.152], [7.496, 0.812, 18.418], [1.399, 5.178, 16.512], [4.94, 8.124, 19.088], [0.854, 1.062, 22.627], [8.54, 1.056, 22.669], [10.377, 1.169, 19.1], [8.867, 6.309, 20.858], [3.296, 4.561, 22.665], [9.922, 10.16, 17.113], [5.641, 1.865, 16.663], [8.715, 7.577, 17.904], [6.546, 4.223, 16.578], [3.993, 6.364, 10.365], [3.087, 2.094, 12.01], [0.267, 2.663, 17.077], [4.622, 7.954, 15.358], [4.784, 9.444, 16.663], [1.769, 10.185, 14.682], [7.165, 1.79, 13.975], [7.24, 9.081, 14.327], [6.417, 9.855, 13.375], [2.225, 0.031, 13.227], [9.358, 3.464, 13.706], [3.809, 3.392, 11.751], [7.627, 1.95, 11.233], [9.124, 1.465, 17.632], [0.612, 1.829, 14.482], [2.116, 2.271, 10.694]]}, "run_times": ["melt and quench of 2 cells with the learned potential PET-MAD, 64 runs (163 atoms): 3,108 to 7,064 s each on 4 vCPUs (AMD EPYC).", "r²SCAN relaxation, 128 runs (163 atoms): 104 to 1,560 s each on 16 vCPUs (AMD EPYC, Intel Xeon).", "HSE06 single point, 4 runs (163 atoms): 369 to 661 s each on 16 vCPUs (AMD EPYC, Intel Xeon)."]}